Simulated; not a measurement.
{"formula": "C26H30Co2N16O6", "space_group": "P-1", "property": "magnetic ground state among collinear orders", "method": {"name": "r²SCAN+rVV10", "program": "dft", "known_error": "On insulators without a U in our tests, it told rightly whether a magnet has a net moment or is an antiferromagnet in 124 of 135, missed measured ordered moments by 0.4 μB on average, and gave an order to 9 of 22 that really have none. Its competing phases and elements may have used any of our builds. Put on one zero, their energies agreed within 0.13 meV per atom in nine of ten, but about one magnetic run in fifty ended in another state."}, "notes": ["The moments are spins alone, and a site's is that within a sphere whose radius is about 0.4 of its atom's shortest bond.", "A label such as Co1 counts that element's sites, in the structure's order.", "r²SCAN makes azides too stable beside N₂. So an azide can seem stable though the real one would release energy by giving off N₂.", "Without a U, the gap in r²SCAN+rVV10 of a compound with moments on an open d shell can be several times too narrow."], "caution": "Some of these results are doubtful; see the notes after them.", "structure": {"cell": {"a": 6.299, "b": 11.83, "c": 11.893, "alpha": 113.8, "beta": 92.69, "gamma": 106.19}, "sites": [["Co", "1a", 0, 0, 0], ["Co", "1d", 0.5, 0, 0], ["C", "2i", 0.007, 0.2378, 0.4498], ["C", "2i", 0.1819, 0.9971, 0.611], ["C", "2i", 0.2321, 0.8332, 0.42], ["C", "2i", 0.2211, 0.3079, 0.8228], ["C", "2i", 0.2774, 0.4055, 0.7839], ["C", "2i", 0.3347, 0.1774, 0.9238], ["C", "2i", 0.3406, 0.5382, 0.1356], ["C", "2i", 0.3634, 0.5405, 0.4395], ["C", "2i", 0.3884, 0.6371, 0.098], ["C", "2i", 0.3849, 0.5817, 0.5678], ["C", "2i", 0.39, 0.2852, 0.8824], ["C", "2i", 0.4526, 0.4102, 0.2315], ["C", "2i", 0.4788, 0.4585, 0.3709], ["O", "2i", 0.1353, 0.1383, 0.9382], ["O", "2i", 0.2075, 0.7216, 0.3406], ["O", "2i", 0.4946, 0.1383, 0.9394], ["N", "2i", 0.0907, 0.6568, 0.83], ["N", "2i", 0.1332, 0.8627, 0.5203], ["N", "2i", 0.1333, 0.7674, 0.8575], ["N", "2i", 0.1797, 0.881, 0.8839], ["N", "2i", 0.3045, 0.0781, 0.1305], ["N", "2i", 0.3311, 0.0758, 0.2303], ["N", "2i", 0.362, 0.0758, 0.3264], ["N", "2i", 0.506, 0.5187, 0.1934], ["H", "2i", -0.0055, 0.332, 0.5116], ["H", "2i", 0.0502, 0.7849, 0.6474], ["H", "2i", 0.0257, 0.0139, 0.6372], ["H", "2i", 0.0467, 0.2498, 0.8067], ["H", "2i", 0.1823, 0.2411, 0.4603], ["H", "2i", 0.1541, 0.427, 0.7365], ["H", "2i", 0.1726, 0.4735, 0.1238], ["H", "2i", 0.2598, 0.5741, 0.3932], ["H", "2i", 0.2946, 0.017, 0.6943], ["H", "2i", 0.2548, 0.6546, 0.0536], ["H", "2i", 0.2809, 0.349, 0.1852], ["H", "2i", 0.2618, 0.0626, 0.5705], ["H", "2i", 0.3371, 0.9202, 0.4121], ["H", "2i", 0.2951, 0.6456, 0.621], ["H", "2i", 0.4345, 0.6452, 0.8055]], "relaxed_in": "r²SCAN+rVV10", "starting_structure": "a measured one from the Crystallography Open Database"}, "values": {"magnetic_order": "ferromagnetic", "kind_of_order_is_decided_in_this_method": false, "net_moment_μB_per_formula_unit": 3.0, "magnetisation_T": 0.091, "site_moments_μB": {"Co1": 2.51, "Co2": 2.48, "O1": 0.03, "O3": 0.03, "N1": 0.04, "N7": 0.05}, "list_of_orders": [{"order": "spins opposed in none of the Co1–Co2 pairs at 3.15 Å, all at 11.36 Å and all of the Co1–Co1 pairs at 11.89 Å", "energy_meV_per_magnetic_atom": 0.0}, {"order": "spins opposed in none of the Co1–Co2 pairs at 3.15 Å, all at 11.36 Å and none of the Co1–Co1 pairs at 11.89 Å", "energy_meV_per_magnetic_atom": 0.0}, {"order": "spins opposed in none of the Co1–Co2 pairs at 3.15 Å, none at 11.36 Å and all of the Co1–Co1 pairs at 11.89 Å", "energy_meV_per_magnetic_atom": 0.0}, {"order": "parallel spins", "energy_meV_per_magnetic_atom": 0}, {"order": "spins opposed in all of the Co1–Co2 pairs at 3.15 Å, none at 11.36 Å and none of the Co1–Co1 pairs at 11.89 Å", "energy_meV_per_magnetic_atom": 11.5}]}, "ground_state": {"method": "r²SCAN+rVV10", "program": "dft", "energy_above_hull_meV_per_atom": 272}, "notes_on_the_results": {"notes": ["The formula unit of a net moment is C13H15CoN8O3.", "By their coarse meshes of k-points, the list's energies can be several meV off.", "Its volume ends 7% smaller than in the measured structure from which it began. The calculation leaves out thermal and zero-point expansion.", "The magnetic order is undecided, since the lowest states are too close to rank with confidence. One of them has opposed spins and no net moment, and the values are for another.", "This is the lowest state found from 11 collinear starts. The list's distances and energies, per Co, are from rougher runs with fewer k-points, on the structure relaxed from parallel spins. With the full k-points, and relaxed only where that promised a gain, the best other state lies within 0.1 meV per Co of it. The list leaves out further states, from +5.6 up."]}}